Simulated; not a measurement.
{"formula": "MgCr2(PO4)2", "space_group": "P-1", "property": "electric field gradients and quadrupole couplings", "method": {"name": "r²SCAN+U (U = 1 eV on Cr)", "program": "dft", "known_error": "In our tests on 74 crystals, none a known magnet or with a U, 83 quadrupole couplings lay typically 10% from the measured ones, but small ones can be far off, and in four salts with nearly degenerate d orbitals Fe's Mössbauer splittings were mostly 1.6 to 3 times too large."}, "notes": ["The gradients are for atoms at rest. Vzz is the tensor's principal value of largest size. A coupling is the size of eQVzz/h, for the isotope's tabulated quadrupole moment Q (Stone, IAEA, INDC(NDS)-0833, 2021). A site's number counts its element's sites in the structure's order.", "The gradients are those of the magnetic state, whose order, uneven filling of the orbitals or slight distortion can give a site a gradient or an asymmetry that the structure's symmetry forbids. Where it makes a site's atoms differ, the largest is given. An NQR line leaves out the hyperfine field of that order, which would split it.", "The remaining notes are on the crystal's structure and ground state.", "In our tests on oxides, the gap in r²SCAN with a U missed measured ones by 0.5 eV on average, and was about as often too wide as too narrow.", "r²SCAN+U can choose the wrong magnetic order, or give one to a crystal that really has none.", "With a U, an order of the d orbitals can distort a crystal far more than it really does."], "caution": "Some of these results are doubtful; see the notes after them.", "values": {"sites": {"Mg1": {"Vzz_1e21_V_per_m2": -2.51, "asymmetry": 0.43, "Vzz_axis": "towards a neighbouring O", "isotope": "25Mg", "quadrupole_coupling_size_MHz": 12.1, "highest_NQR_line_MHz": 3.5}, "Mg2": {"Vzz_1e21_V_per_m2": -2.04, "asymmetry": 0.35, "Vzz_axis": "towards a neighbouring O", "isotope": "25Mg", "quadrupole_coupling_size_MHz": 9.8, "highest_NQR_line_MHz": 2.87}, "Cr1": {"Vzz_1e21_V_per_m2": -2.13, "asymmetry": 0.44, "isotope": "53Cr", "quadrupole_coupling_size_MHz": 7.74, "highest_NQR_line_MHz": 3.99}, "Cr2": {"Vzz_1e21_V_per_m2": -3.24, "asymmetry": 0.62, "isotope": "53Cr", "quadrupole_coupling_size_MHz": 11.7, "highest_NQR_line_MHz": 6.24}, "Cr3": {"Vzz_1e21_V_per_m2": 10.8, "asymmetry": 0.43, "isotope": "53Cr", "quadrupole_coupling_size_MHz": 39.2, "highest_NQR_line_MHz": 20.2}, "Cr4": {"Vzz_1e21_V_per_m2": 1.95, "asymmetry": 0.88, "isotope": "53Cr", "quadrupole_coupling_size_MHz": 7.08, "highest_NQR_line_MHz": 3.97}, "Cr5": {"Vzz_1e21_V_per_m2": -4.35, "asymmetry": 0.13, "isotope": "53Cr", "quadrupole_coupling_size_MHz": 15.8, "highest_NQR_line_MHz": 7.91}, "P1": {"Vzz_1e21_V_per_m2": -2.04, "asymmetry": 0.27}, "P2": {"Vzz_1e21_V_per_m2": -3.94, "asymmetry": 0.42}, "P3": {"Vzz_1e21_V_per_m2": -2.92, "asymmetry": 0.61}, "P4": {"Vzz_1e21_V_per_m2": -3.98, "asymmetry": 0.75}, "O1": {"Vzz_1e21_V_per_m2": 7.78, "asymmetry": 0.53, "isotope": "17O", "quadrupole_coupling_size_MHz": 4.82, "highest_NQR_line_MHz": 1.38}, "O2": {"Vzz_1e21_V_per_m2": 8.22, "asymmetry": 0.6, "isotope": "17O", "quadrupole_coupling_size_MHz": 5.09, "highest_NQR_line_MHz": 1.44}, "O3": {"Vzz_1e21_V_per_m2": 8.51, "asymmetry": 0.22, "isotope": "17O", "quadrupole_coupling_size_MHz": 5.27, "highest_NQR_line_MHz": 1.56}, "O4": {"Vzz_1e21_V_per_m2": 8.01, "asymmetry": 0.12, "isotope": "17O", "quadrupole_coupling_size_MHz": 4.96, "highest_NQR_line_MHz": 1.48}, "O5": {"Vzz_1e21_V_per_m2": 8.43, "asymmetry": 0.61, "isotope": "17O", "quadrupole_coupling_size_MHz": 5.22, "highest_NQR_line_MHz": 1.47}, "O6": {"Vzz_1e21_V_per_m2": 9.68, "asymmetry": 0.41, "isotope": "17O", "quadrupole_coupling_size_MHz": 5.99, "highest_NQR_line_MHz": 1.74}, "O7": {"Vzz_1e21_V_per_m2": 8.67, "asymmetry": 0.54, "isotope": "17O", "quadrupole_coupling_size_MHz": 5.36, "highest_NQR_line_MHz": 1.53}, "O8": {"Vzz_1e21_V_per_m2": 8.52, "asymmetry": 0.38, "isotope": "17O", "quadrupole_coupling_size_MHz": 5.27, "highest_NQR_line_MHz": 1.54}, "O9": {"Vzz_1e21_V_per_m2": 9.19, "asymmetry": 0.18, "isotope": "17O", "quadrupole_coupling_size_MHz": 5.69, "highest_NQR_line_MHz": 1.7}, "O10": {"Vzz_1e21_V_per_m2": 9.0, "asymmetry": 0.44, "isotope": "17O", "quadrupole_coupling_size_MHz": 5.57, "highest_NQR_line_MHz": 1.61}, "O11": {"Vzz_1e21_V_per_m2": 8.67, "asymmetry": 0.4, "isotope": "17O", "quadrupole_coupling_size_MHz": 5.37, "highest_NQR_line_MHz": 1.56}, "O12": {"Vzz_1e21_V_per_m2": 9.29, "asymmetry": 0.22, "isotope": "17O", "quadrupole_coupling_size_MHz": 5.75, "highest_NQR_line_MHz": 1.71}, "O13": {"Vzz_1e21_V_per_m2": 8.91, "asymmetry": 0.27, "isotope": "17O", "quadrupole_coupling_size_MHz": 5.51, "highest_NQR_line_MHz": 1.63}, "O14": {"Vzz_1e21_V_per_m2": 8.37, "asymmetry": 0.28, "isotope": "17O", "quadrupole_coupling_size_MHz": 5.18, "highest_NQR_line_MHz": 1.53}, "O15": {"Vzz_1e21_V_per_m2": 9.41, "asymmetry": 0.49, "isotope": "17O", "quadrupole_coupling_size_MHz": 5.83, "highest_NQR_line_MHz": 1.67}, "O16": {"Vzz_1e21_V_per_m2": 9.76, "asymmetry": 0.38, "isotope": "17O", "quadrupole_coupling_size_MHz": 6.04, "highest_NQR_line_MHz": 1.77}}}, "structure": {"cell": {"a": 5.015, "b": 9.02, "c": 13.887, "alpha": 91.07, "beta": 97.38, "gamma": 104.66}, "sites": [["Mg", "2i", 0.163, 0.3273, 0.1209], ["Mg", "2i", 0.2533, 0.8354, 0.6168], ["Cr", "1a", 0, 0, 0], ["Cr", "1g", 0, 0.5, 0.5], ["Cr", "2i", 0.3576, 0.7292, 0.2328], ["Cr", "2i", 0.3662, 0.7339, 0.0289], ["Cr", "2i", 0.3957, 0.2311, 0.5348], ["P", "2i", 0.1333, 0.9284, 0.3886], ["P", "2i", 0.2345, 0.4284, 0.8844], ["P", "2i", 0.377, 0.4267, 0.356], ["P", "2i", 0.4218, 0.9296, 0.8556], ["O", "2i", 0.0641, 0.3845, 0.7872], ["O", "2i", 0.1057, 0.368, 0.4018], ["O", "2i", 0.1565, 0.3203, 0.9675], ["O", "2i", 0.1637, 0.8104, 0.4655], ["O", "2i", 0.1693, 0.0559, 0.6148], ["O", "2i", 0.2102, 0.8842, 0.2924], ["O", "2i", 0.2119, 0.5907, 0.9142], ["O", "2i", 0.2183, 0.8771, 0.935], ["O", "2i", 0.2839, 0.8523, 0.7601], ["O", "2i", 0.3113, 0.1181, 0.1033], ["O", "2i", 0.3366, 0.0876, 0.4191], ["O", "2i", 0.3431, 0.3524, 0.2565], ["O", "2i", 0.3934, 0.6171, 0.5698], ["O", "2i", 0.4498, 0.5702, 0.1228], ["O", "2i", 0.456, 0.6043, 0.3558], ["O", "2i", 0.4774, 0.1064, 0.8606]], "relaxed_in": "r²SCAN+U (U = 1 eV on Cr)", "starting_structure": "a calculated one from the Materials Project"}, "ground_state": {"method": "r²SCAN+U", "program": "dft", "energy_above_hull_meV_per_atom": 81, "magnetic_order": "antiferromagnetic"}, "notes_on_the_results": {"notes": ["Where the asymmetry is near 1, Vzz's sign and axis say little.", "The remaining notes are on the crystal's structure and ground state.", "The crystal's relaxation began in space group C2/c with 52 atoms in the primitive cell, and didn't keep that symmetry.", "The electrons with a U may settle in several states, and this is the lowest that a search found in this cell."]}, "run_times": {"this_property": ["r²SCAN+U single point with electric field gradients (104 atoms, 40 k-points, spin-polarised): 50 min on 16 vCPUs (Intel Xeon)."]}}